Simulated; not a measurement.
{"formula": "K2BaCu(NO2)6", "space_group": "Fmmm", "property": "band gap", "method": {"name": "HSE06, without phonons or spin–orbit coupling", "program": "dft", "known_error": "In our tests on nine magnetic oxides of copper, HSE06's gap was always wider than the measured one, by 1.4 eV on average."}, "notes": ["The least direct gap is taken within one spin.", "HSE06's band edges were sought on its k-mesh, at points where the ground state's bands lie at or near their edges, and where its own levels pointed to a narrower gap. So a place that symmetry doesn't fix is usually taken from those bands, and is only rough.", "Excitations within a partly filled d shell can absorb light far below this gap.", "Coordinates of k are in the reciprocal axes of the conventional cell.", "The remaining notes are on the crystal's structure and ground state.", "r²SCAN can choose the wrong magnetic order, or give one to a crystal that really has none."], "caution": "The crystal's structure or ground state is in some doubt; see the notes after the results.", "structure": {"cell": {"a": 10.621, "b": 10.666, "c": 11.197}, "sites": [["K", "8f", 0.25, 0.25, 0.25], ["Ba", "4a", 0, 0, 0], ["Cu", "4b", 0, 0, 0.5], ["N", "8g", 0.3095, 0, 0], ["N", "8h", 0, 0.3097, 0], ["N", "8i", 0, 0, 0.294], ["O", "16m", 0, 0.1001, 0.2351], ["O", "16n", 0.2496, 0, 0.0955], ["O", "16o", 0.1007, 0.25, 0]], "relaxed_in": "r²SCAN", "starting_structure": "a measured one from the Crystallography Open Database"}, "values": {"band_gap_eV": 2.7, "gap_type": "indirect", "valence_top_at": "zone-boundary point k = (0.5, 0.5, 0.5)", "conduction_bottom_at": "zone-boundary point k = (1, 0, 0)", "least_direct_gap_eV": 2.74, "least_direct_gap_at": "near k = (1, 0, 0.44)", "sizes_of_the_largest_moments_within_atomic_spheres_μB": {"Cu": 0.67}}, "ground_state": {"method": "r²SCAN", "program": "dft", "energy_above_hull_meV_per_atom": 159, "band_gap_eV": 0.66, "magnetic_order": "ferromagnetic", "kind_of_order_is_decided_in_this_method": false}, "notes_on_the_results": {"notes": ["Both edges belong to the minority spin.", "The remaining notes are on the crystal's structure and ground state.", "The magnetic order is undecided, since the lowest states are too close to rank with confidence. The spins lie 7.5 Å or more apart and hardly couple, so they would be paramagnetic at all but the lowest temperatures.", "The gap depends on the order: in r²SCAN and on the same k-points, another state, with opposed spins and no net moment, has a gap that is 0.08 eV wider."]}, "run_times": {"this_property": ["HSE06 single point with band energies (22 atoms, 3×3×3 k-mesh, bands at 5 k-points, spin-polarised): 63 s on 16 vCPUs (AMD EPYC)."]}}